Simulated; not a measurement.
{"title": "Selective deposition: the packing of a layer of Hhfac [hexafluoroacetylacetone (enol)] on bare Ru(0001)", "series": [{"series": "Selective deposition: a layer of Hhfac [hexafluoroacetylacetone (enol)] on each surface", "what_changes": "the surface"}, {"series": "Selective deposition: a layer of each inhibitor on bare Ru(0001)", "what_changes": "the inhibitor"}], "layer": "a layer of C₅HO₂F₆ from Hhfac, held by C–Ru and O–Ru bonds", "equation": "Hhfac → C₅HO₂F₆* + ½ H₂", "notation": "A star marks what is bound to the surface.", "method": {"slab": "The slab was cut from the bulk crystal, with 4 atomic layers. The lowest 2 are held at the bulk's places. Its pattern was then repeated in a wider cell. For this record DFT relaxed all but the 50 held atoms of the slab's 100 (Ru₁₀₀), in a periodic cell of 13.49 by 13.49 Å at 120° (1.57 nm²) that is 25 Å high.", "dft": "Plane-wave PAW DFT, with a cutoff of 570 eV (around which the plane waves fade out), a 2×2 mesh of k-points shifted from Γ by 0.5 and 0.5 of a step, Gaussian smearing of 0.2 eV and a dipole correction. Each gas is one molecule in a box, at the same cutoff. Structures were converged on r²SCAN+rVV10's own forces, nearly always to 0.04 eV/Å, and to 0.1 unless a doubt says otherwise, by our optimiser, in which a learned potential only chooses the next point. Each energy is then a single point with a search for lower electronic states, magnetic ones included. The values in optB88-vdW, rev-vdW-DF2 and RPBE are such single points on r²SCAN+rVV10's structures, and not those methods' own minima or saddles. RPBE has no dispersion term, so can put a state that dispersion binds, as it does a large adsorbed molecule, far too high.", "form": "Its form is the product of a first reaction on the clean face: scission of its O–H bond. Our rule on r²SCAN+rVV10's rates picked it as the likeliest to last, of the forms that were calculated. The hydrogen that it leaves on the face is taken to go as H₂, with no barrier calculated. The fragment may well go on to lose more, which this layer leaves out.", "search": "Molecules were added one at a time, from 501 starts in all, which the potential PET-MAD (PET-MAD-S 1.6, learned from r²SCAN without spin), with D3(BJ) added, relaxed and ranked. The molecules could change their sites, and evenly spaced starts were tried too. The best were also annealed from 450 K with a second learned potential. At each listed coverage DFT took a few steps from the best few of each search, and relaxed the lowest. A lower packing may exist."}, "known_errors": ["This method's transition states missed our check against measurements: r²SCAN+rVV10 put 18 of 19, mostly of small molecules on silicon and metals, lower against the gas than experiments do, and was off by 0.38 eV on average (76% of their mean size, or 3.7 decades in a rate at 250 °C), and rev-vdW-DF2 by 0.30 eV (59%). A second check judged r²SCAN+rVV10's mean errors by pass marks that we fixed beforehand. Its measurements are mostly of small molecules, and its desorptions mostly of weakly bound ones, near 200 K. The 55 free-energy barriers to desorption from metals were 22% off, mostly too high, which passes, but is no better than guessing one value for all (rev-vdW-DF2 was 30% off, mostly too low, and misses). Without Au and Ag r²SCAN+rVV10's error is 32%, which would miss. The 31 on bare oxides and graphite were 18% off, which passes (rev-vdW-DF2 was 29% off, and misses). The 20 prefactors of desorption were 1.5 decades off, mostly too high, which only just passes, but is no better than guessing one value for all. The 16 free-energy barriers to a first reaction on metals were 26% off, mostly too low, which misses (rev-vdW-DF2 was 26% off, mostly too low, and misses). The 14 free-energy barriers to a layer's decomposition on metals were 51% off, mostly too high, which misses, and is no better than guessing one value for all (rev-vdW-DF2 was 50% off, and misses). The worst was four times too high, in a perfect layer that left its fragments no free site, and 3 more layers gave no value. The 10 chances that a precursor reacts at a collision were 4.2 decades off, too high in 8, which misses, and is no better than guessing one value for all (rev-vdW-DF2 was 4.0 decades off, too high in 8, and misses). About half of those references are our estimates from the dose that saturates a face, whereas the calculation is for its best site. The 12 chances that H₂ or CH₄ reacts at a collision with a metal were 1.6 decades off, too high in 12, which passes (rev-vdW-DF2 was 1.0 decades off, too high in 10, and passes). The 43 full layers' densities were 27% off, which misses. On metals the outcome was right for 42 of 43 molecules that react on heating, and 18 of 27 that leave whole, which misses. Another 5 of its slowest cases hadn't ended. No rate was checked for a precursor of Mo, Ru or Hf, on a native oxide, or for any precursor on a layer.", "Of 30 random early layers that were searched again, twice as hard and from another seed, 28 (nine on conductors) were compared in r²SCAN+rVV10, as the other two had since been given another form. The full layer's count changed in 10 (36%), by one molecule in seven and by two in three, so its density is rough. At the same coverage the mean energy of adding moved by 0.05 eV on average (4% of its mean size), either way. The first molecule's moved by over 0.1 eV in five, and by 0.69 eV (32%) at most.", "Every molecule takes one form, that of the first on the clean face, and counts only if it lies about as close to the face as that. Later reactions, such as further bonds to the face or cross-links, are left out, as are the barriers to adding each molecule. The cell holds a whole number of molecules, so the density comes in steps of 0.63 per nm². A real layer has disorder and gaps that so small a cell can't show.", "Energies are electronic ones, extrapolated to no smearing, with no zero-point, thermal or entropy terms and no spin–orbit coupling. They hold for this slab and coverage, and the slab's size wasn't varied for this case.", "These are calculated steps on ideal slabs, and no forecast of whether or where a film grows, even where the methods agree. A rule that we built on such steps called 22 of 50 published cases of selective deposition rightly (44%), where always saying “no selectivity” gets 25."], "coverages": {"about": "An energy of adding is the equation's, for each molecule that was added since the row before, and is negative where that is favourable. Heights are those of each molecule's top atom above the clean face's four highest heavy atoms. The hidden share and the widest opening (a circle's diameter) are of the molecules' van der Waals spheres, seen from straight above. The spacing is the mean distance to the nearest molecule's foot. Charges are Bader's, for each molecule's largest fragment. All but the energies are r²SCAN+rVV10's.", "in_order": [{"molecules": 0, "per_nm2": 0.0, "dipole_e_Å": 0.04, "work_function_eV": 5.14}, {"molecules": 1, "per_nm2": 0.6, "energy_of_adding_eV": {"r²SCAN+rVV10": -2.53, "rev-vdW-DF2": -2.0, "optB88-vdW": -2.07, "RPBE": 0.12}, "bonds_to_the_face": {"O–Ru": {"for_each_molecule": 3.0, "mean_Å": 2.12}, "C–Ru": {"for_each_molecule": 3.0, "mean_Å": 2.21}}, "heights_Å": [4.3], "spacing_Å": 13.5, "hidden_share": 0.28, "widest_opening_Å": 7.8, "charge_e": -1.46, "dipole_e_Å": -0.14, "work_function_eV": 5.33}, {"molecules": 2, "per_nm2": 1.3, "bonds_to_the_face": {"O–Ru": {"for_each_molecule": 3.0, "mean_Å": 2.11}, "C–Ru": {"for_each_molecule": 3.0, "mean_Å": 2.22}}, "heights_Å": [4.2, 4.3], "spacing_Å": 5.3, "hidden_share": 0.56, "widest_opening_Å": 4.8, "charge_e": -1.43, "dipole_e_Å": -0.29, "work_function_eV": 5.47}, {"molecules": 3, "per_nm2": 1.9, "bonds_to_the_face": {"O–Ru": {"for_each_molecule": 3.0, "mean_Å": 2.11}, "C–Ru": {"for_each_molecule": 3.0, "mean_Å": 2.23}, "F–Ru": {"for_each_molecule": 0.3, "mean_Å": 2.33}}, "heights_Å": [4.2, 4.2, 4.2], "spacing_Å": 6.3, "hidden_share": 0.81, "widest_opening_Å": 4.1, "charge_e": -1.38, "dipole_e_Å": -0.4, "work_function_eV": 5.58}, {"molecules": 4, "per_nm2": 2.5, "is": "the full layer", "bonds_to_the_face": {"O–Ru": {"for_each_molecule": 3.2, "mean_Å": 2.15}, "C–Ru": {"for_each_molecule": 2.2, "mean_Å": 2.24}}, "heights_Å": [4.2, 4.2, 4.3, 5.5], "spacing_Å": 5.2, "hidden_share": 0.97, "widest_opening_Å": 0.8, "charge_e": -1.22, "dipole_e_Å": -0.32, "work_function_eV": 5.46}, {"molecules": 5, "per_nm2": 3.2, "is": "one more than the full layer", "bonds_to_the_face": {"O–Ru": {"for_each_molecule": 2.4, "mean_Å": 2.11}, "C–Ru": {"for_each_molecule": 1.6, "mean_Å": 2.19}, "F–Ru": {"for_each_molecule": 0.2, "mean_Å": 2.35}}, "heights_Å": [4.1, 4.3, 4.9, 5.4, 7.6], "spacing_Å": 4.6, "hidden_share": 0.99, "widest_opening_Å": 0.5, "charge_e": -1.03, "dipole_e_Å": -1.03, "work_function_eV": 6.26}]}, "full_layer": {"criterion": "By our own criterion the layer is full once further molecules would each gain over 2.0 eV less than the first, on average. That is, roughly and within bounds of our own, how much more weakly a molecule could bind and still be taken up and stay at 200 °C.", "molecules": 4, "per_nm2": 2.5, "count_by_each_method_among_the_listed_coverages": {"r²SCAN+rVV10": 4, "rev-vdW-DF2": 4, "optB88-vdW": 4, "RPBE": 4}}, "values": [{"quantity": "the energy of adding the first molecule", "eV": {"r²SCAN+rVV10": -2.53, "rev-vdW-DF2": -2.0, "optB88-vdW": -2.07, "RPBE": 0.12}, "agreement": "The slab's 3 methods with dispersion agree on the sign, and span 0.53 eV, or 21% of r²SCAN+rVV10's value. RPBE, without dispersion, has the opposite sign to r²SCAN+rVV10."}, {"quantity": "the mean energy of adding a molecule, up to the full layer", "eV": {"r²SCAN+rVV10": -2.23, "rev-vdW-DF2": -1.65, "optB88-vdW": -1.83, "RPBE": 0.68}, "agreement": "The slab's 3 methods with dispersion agree on the sign, and span 0.58 eV, or 26% of r²SCAN+rVV10's value. RPBE, without dispersion, has the opposite sign to r²SCAN+rVV10."}], "notes": ["On a 3×3 mesh of k-points, r²SCAN+rVV10 moves the first molecule's energy by +0.03 eV (1%).", "On a 3×3 mesh of k-points, r²SCAN+rVV10 moves the full layer's mean energy by +0.02 eV (1%)."], "structure": {"about": "The full layer as r²SCAN+rVV10 relaxed it, in Å, without the hydrogens on carbon. The vacuum lies along +z.", "cell_in_the_plane": [[13.49, 0.0], [-6.74, 11.68]], "molecules": ["O -8.48 6.57 14.00; C -7.22 5.97 14.21; C -6.17 6.99 14.49; C -4.78 6.72 14.55; O -4.20 5.56 14.30; C -3.88 7.57 15.44; F -3.54 6.88 16.53; F -4.39 8.73 15.83; F -2.71 7.85 14.78; C -7.38 4.89 15.27; F -6.20 4.37 15.63; F -7.97 5.36 16.38; F -8.16 3.85 14.84", "O -0.33 4.54 14.00; C 0.74 5.42 14.22; C 0.24 6.80 14.46; C 1.09 7.95 14.45; O 2.40 7.92 14.24; C 0.72 9.14 15.30; F 1.28 9.07 16.50; F -0.59 9.35 15.45; F 1.23 10.29 14.70; C 1.69 4.86 15.25; F 1.05 4.44 16.35; F 2.36 3.76 14.76; F 2.63 5.72 15.64", "O 9.78 11.14 14.04; C 8.55 11.77 14.29; C 7.43 10.79 14.45; C 6.07 11.16 14.51; O 5.58 12.37 14.30; C 5.09 10.37 15.36; F 5.46 9.13 15.66; F 3.88 10.26 14.69; F 4.82 11.01 16.49; C 8.76 12.58 15.57; F 7.77 13.43 15.82; F 8.83 11.74 16.63; F 9.93 13.25 15.54", "O 8.09 1.54 14.01; C 8.17 1.60 15.30; C 9.18 2.15 16.03; C 10.29 2.87 15.54; O 10.64 3.06 14.36; C 11.21 3.50 16.61; F 10.59 3.62 17.79; F 11.61 4.72 16.24; F 12.29 2.73 16.79; C 6.96 1.07 16.09; F 7.33 0.09 16.93; F 6.41 2.04 16.83; F 6.01 0.59 15.27"], "atoms_of_the_face_that_they_are_bonded_to": "Ru 12.15 0.79 12.30; Ru 9.40 0.78 12.27; Ru 6.76 0.79 12.31; Ru 4.01 0.70 12.37; Ru 1.38 0.82 12.31; Ru 10.77 3.10 12.31; Ru 8.07 3.09 12.27; Ru 0.01 3.17 12.33; Ru 9.43 5.45 12.29; Ru 6.75 5.42 12.24; Ru 4.09 5.51 12.32; Ru 1.37 5.45 12.21; Ru -1.32 5.41 12.29; Ru 8.10 7.72 12.45; Ru 5.37 7.77 12.29; Ru 2.68 7.80 12.28; Ru 0.01 7.78 12.47; Ru 6.72 10.15 12.45; Ru -4.02 10.13 12.27"}, "run_times": ["search for a layer's packing with the learned potential PET-MAD and D3(BJ), 6 runs (114 to 184 atoms): 406 to 1,084 s each on 32 vCPUs (AMD EPYC).", "r²SCAN+rVV10 relaxation, with the learned potential PET-MAD choosing the steps, 3 runs (100 to 142 atoms): 107 to 265 s each on 16 vCPUs (AMD EPYC, Intel Xeon).", "r²SCAN+rVV10 single point, with a search for lower electronic states, 9 runs (100 to 184 atoms): 1,687 to 2,834 s each on 16 vCPUs (AMD EPYC).", "anneals by molecular dynamics, and relaxations with a learned potential, and not DFT, 6 runs (114 to 184 atoms): 124 to 169 s each on one shared H100.", "r²SCAN+rVV10 start of a relaxation, with the learned potential PET-MAD choosing the steps, 30 runs (114 to 184 atoms): 244 to 1,089 s each on 16 vCPUs (AMD EPYC).", "r²SCAN+rVV10 relaxation of a molecule in the DFT code, with the learned potential PET-MAD choosing the steps, 2 runs (2 to 15 atoms): 24 to 44 s each on 8 vCPUs (AMD EPYC, Intel Xeon).", "r²SCAN+rVV10 single point of a molecule in the DFT code, with a search for lower electronic states, 2 runs (2 to 15 atoms): 29 to 59 s each on 8 vCPUs (AMD EPYC).", "search for a layer's weakest molecule with the learned potential PET-MAD and D3(BJ) (156 atoms): 145 s on 16 vCPUs (AMD EPYC).", "rev-vdW-DF2 single point, with a search for lower electronic states, 7 runs (100 to 170 atoms): 815 to 1,360 s each on 16 vCPUs (AMD EPYC).", "optB88-vdW single point, with a search for lower electronic states, 7 runs (100 to 170 atoms): 727 to 1,746 s each on 16 vCPUs (AMD EPYC).", "RPBE single point, with a search for lower electronic states, 7 runs (100 to 170 atoms): 798 to 1,611 s each on 16 vCPUs (AMD EPYC).", "rev-vdW-DF2 single point of a molecule in the DFT code, with a search for lower electronic states, 2 runs (2 to 15 atoms): 18 to 40 s each on 8 vCPUs (AMD EPYC).", "optB88-vdW single point of a molecule in the DFT code, with a search for lower electronic states, 2 runs (2 to 15 atoms): 18 to 43 s each on 8 vCPUs (AMD EPYC, Intel Xeon).", "RPBE single point of a molecule in the DFT code, with a search for lower electronic states, 2 runs (2 to 15 atoms): 11 to 29 s each on 8 vCPUs (AMD EPYC).", "r²SCAN+rVV10 single point, with a search for lower electronic states, 3 runs (100 to 156 atoms): 1,286 to 1,531 s each on 32 vCPUs (AMD EPYC)."]}